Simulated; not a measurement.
{"title": "A matched pair for the selective deposition of HfO₂: Hf(NMe₂)₄, with butanal as the inhibitor, on W(110) and on HfO₂", "precursor": "Hf(NMe₂)₄ [tetrakis(dimethylamido)hafnium]", "inhibitor": "butanal", "co-reactant": "H₂O [water]", "series": ["Selective deposition: Hf(NMe₂)₄ [tetrakis(dimethylamido)hafnium], after butanal, on two surfaces. The first is each member in turn, and the second is amorphous HfO₂ with 6.7 OH per nm²", "Selective deposition: Hf(NMe₂)₄ [tetrakis(dimethylamido)hafnium], after each inhibitor, on two surfaces. The first is bare W(110), and the second is amorphous HfO₂ with 6.7 OH per nm²", "Selective deposition: Hf(NMe₂)₄ [tetrakis(dimethylamido)hafnium], after butanal, on two surfaces. The first is bare W(110), and the second is each member in turn"], "method": "Plane-wave PAW DFT, on periodic slabs. Learned potentials quenched any glass and proposed the poses and paths, and r²SCAN+rVV10 refined the lowest, so it gives the structures, bond lengths and charges. The other functionals' energies are single points on those structures, with hybrids only where the slab has a gap. A lower pose or path may exist, and only a few sorts of first reaction were searched. On a layer those were up to three sorts at what is left of the surface, and one attack on the inhibitor.", "known_errors": "Such calculations failed our test of whether they predict a measured selectivity. A kinetic rule, which we fixed beforehand, turned their energies into a call of growth on one surface, on the other, or with no selectivity. It was right for 22 of 50 published cases (44%), where always saying “no selectivity” is right for 25. Of the 25 selective cases it got 6 and had 3 backwards, and it called 9 of the other 25 selective. Where all the functionals agreed it was right for 19 of 38. On 24 further cases it got 11, as does that same guess. This tests the slabs, the energies and that rule together, and says nothing of any one energy's accuracy. The simpler comparisons of rates that are given here weren't tested themselves, and neither they nor the methods' agreement should be read as a forecast of whether or where a film grows. Each surface is one small, ideal patch, which is taken to stay as it is. A rate is that of the most reactive site that was found, however scarce, so a face with few such sites can seem as reactive as one with many. Steps, grain boundaries, dirt, later reactions, the precursor's decomposition in the gas and the growth of nuclei are left out, so a ratio of first steps' rates isn't a film's selectivity. This method's transition states missed our check against measurements: r²SCAN+rVV10 put 18 of 19, mostly of small molecules on silicon and metals, lower against the gas than experiments do, and was off by 0.38 eV on average (76% of their mean size, or 3.7 decades in a rate at 250 °C), and rev-vdW-DF2 by 0.30 eV (59%). A second check judged r²SCAN+rVV10's mean errors by pass marks that we fixed beforehand. Its measurements are mostly of small molecules, and its desorptions mostly of weakly bound ones, near 200 K. The 55 free-energy barriers to desorption from metals were 22% off, mostly too high, which passes, but is no better than guessing one value for all (rev-vdW-DF2 was 30% off, mostly too low, and misses). Without Au and Ag r²SCAN+rVV10's error is 32%, which would miss. The 31 on bare oxides and graphite were 18% off, which passes (rev-vdW-DF2 was 29% off, and misses). The 20 prefactors of desorption were 1.5 decades off, mostly too high, which only just passes, but is no better than guessing one value for all. The 16 free-energy barriers to a first reaction on metals were 26% off, mostly too low, which misses (rev-vdW-DF2 was 26% off, mostly too low, and misses). The 14 free-energy barriers to a layer's decomposition on metals were 51% off, mostly too high, which misses, and is no better than guessing one value for all (rev-vdW-DF2 was 50% off, and misses). The worst was four times too high, in a perfect layer that left its fragments no free site, and 3 more layers gave no value. The 10 chances that a precursor reacts at a collision were 4.2 decades off, too high in 8, which misses, and is no better than guessing one value for all (rev-vdW-DF2 was 4.0 decades off, too high in 8, and misses). About half of those references are our estimates from the dose that saturates a face, whereas the calculation is for its best site. The 12 chances that H₂ or CH₄ reacts at a collision with a metal were 1.6 decades off, too high in 12, which passes (rev-vdW-DF2 was 1.0 decades off, too high in 10, and passes). The 43 full layers' densities were 27% off, which misses. On metals the outcome was right for 42 of 43 molecules that react on heating, and 18 of 27 that leave whole, which misses. Another 5 of its slowest cases hadn't ended. No rate was checked for a precursor of Mo, Ru or Hf, on a native oxide, or for any precursor on a layer.", "definitions": "Energies are electronic ones, in eV, with no zero-point term. A binding energy, a top and a reaction energy count from the surface and the molecule apart, and are negative where they lie lower. A reaction's top is its highest saddle, or what stands in for one, and its products may lie higher still. Its barrier is that top above the whole molecule's bound state, as it's given. No barrier was searched between that state and the gas or a path's start, so the desorption barrier is taken as the binding's size. A reaction's values are those of the site where its path was followed, and its product may lie lower at another. A table of the fastest reaction's rates takes each method's own fastest at each temperature. But on a layer each reaction's way in from the gas was followed too, and gives the top where it's the harder step. A layer's loss counts from the intact layer, with any co-reactant apart. It's that of one of the better-held molecules, so a weaker one may go sooner, and the last ones later. A method that has no value for it is given r²SCAN+rVV10's in the fates. Those and the uptakes are a freshly dosed layer's, before any co-reactant. A star marks what is bound to the surface, and ·H a molecule or ligand that has taken up a hydrogen.", "rates": {"about": "Rates are by transition-state theory, from each named method's energies on r²SCAN+rVV10's structures, with a value for each temperature. The spread is the range of the methods' logarithms. rev-vdW-DF2 and optB88-vdW are close kin, so their agreement shows little. Gases are ideal, with their translation, rigid rotation, symmetry number and spin. Calculated vibrations are r²SCAN+rVV10's harmonic ones, of the whole molecule and of the surface's light atoms that it engages. A small imaginary one counts as real, and any under 50 cm⁻¹ is raised to that. Estimated vibrations come from a rule of ours, which turns a gas's rigid motions into soft vibrations and is fitted to calculated ones, so their prefactors are only typical ones. On 919 calculated states, most of them outside that fit, it misses the free energy's thermal part by 12% on average (about 13-fold in a rate at 280 °C), and by far more with bulky ligands, so it's shifted to match a like calculated state where there is one. For a bulky precursor that is bonded or reacting on an insulator's layer, that shift instead comes from fits of ours to how tightly its structure is held, made on about 4,000 calculated states. With each face left out in turn, they miss those states' thermal part by 5% on average (about threefold in a rate at 250 °C). They're less sure in the most crowded states, and at a top that is no saddle. On a conductor's layer the same fits are used, and are less sure, since they were made on insulators. They're corrected there by half of their mean miss on the clean face, for that precursor or else for others. Every site is taken to cover 0.2 nm², to match the calculated one, to ignore its neighbours and to trap each molecule that strikes it while it's empty. Desorption follows from that by detailed balance. “At once” marks a constant over kT/h, about 10¹³ s⁻¹, where this theory fails and no spread is given. A reaction's rate is how fast an unreacted site is converted for good, if that were its only reaction. A product can fall back until its by-product leaves, or until a further step uses it up, which is assumed to take a second. Only the time that a site spends unreacted is counted, so a rate can exceed that step's. A layer's group that leaves as a molecule counts as lost only once it's in the gas. An H atom that splits off an arriving molecule on a metal is assumed not to return. The rate includes the wait for a molecule, so it can't exceed the collisions, and methods that all reach that limit may still differ on the barrier. Tunnelling, other conformers and a weakly bound molecule's free gliding are left out, so the spread isn't the whole error. These are single steps on an ideal face, and not rates of growth.", "celsius": [150, 250, 350], "pressures_Pa": {"precursor": 10, "inhibitor": 100, "co-reactant": 100}}, "surfaces": {"W(110)": {"is": "bare W(110)", "work_function_eV": {"r²SCAN+rVV10": 4.99}}, "HfO₂": {"is": "amorphous HfO₂ with 6.7 OH per nm²", "note": "This is one patch of 1.2 nm² of one glass, whose sites differ from each other and from other patches'.", "slab's_band_edges_from_the_vacuum_eV": {"r²SCAN+rVV10": {"highest_filled": -5.69, "lowest_empty": -1.4}, "HSE06-D3(BJ)": {"highest_filled": -6.39, "lowest_empty": -1.07}}}}, "precursor_on_the_clean_surfaces": {"W(110)": {"cell": "1.13 nm², 64 atoms before the gas, 3×3 k-points and 510 eV", "whole_molecule": {"held_by": "3 bonds between its Hf and the face's W and 3 bonds between its N and the face's W", "shortest_distances_Å": {"its Hf to the face's W": 2.97}, "its_most_stretched_bond": "Hf–N, by 7%", "bader_charge_of_the_bound_molecule_e": -0.37, "binding_energy_eV": {"r²SCAN+rVV10": -4.02, "rev-vdW-DF2": -3.41, "optB88-vdW": -3.36, "spread": "0.66 eV (16%)"}, "vibrations": "calculated", "desorption": {"log10_rate_constant_per_second": {"r²SCAN+rVV10": [-23.7, -14.6, -8.5], "rev-vdW-DF2": [-16.6, -8.8, -3.6], "optB88-vdW": [-15.9, -8.3, -3.2], "spread": [7.8, 6.3, 5.3]}}}, "fastest_reaction_by_r²SCAN+rVV10_at_250_C": {"equation": "Hf(NMe₂)₄ → C₈H₂₃HfN₄* + H*, by C–H scission", "sort": "scission of one of its C–H bonds", "lengths_at_its_top_Å": {"C–H, parting": 1.48}, "bader_charge_of_the_gas's_atoms_at_its_end_e": -1.24, "barrier_eV": {"r²SCAN+rVV10": 0.4, "rev-vdW-DF2": 0.37, "optB88-vdW": 0.44, "spread": "0.07 eV (18%)"}, "reaction_energy_eV": {"r²SCAN+rVV10": -4.89, "rev-vdW-DF2": -4.13, "optB88-vdW": -3.96, "spread": "0.93 eV (19%)"}, "vibrations": "calculated"}, "log10_rate_of_the_fastest_reaction_per_site_per_second": {"r²SCAN+rVV10": [4.1, 4.1, 4.0], "rev-vdW-DF2": [4.1, 4.1, 4.0], "optB88-vdW": [4.1, 4.1, 4.0], "spread": [0.0, 0.0, 0.0]}, "other_reactions": [{"equation": "Hf(NMe₂)₄ → Hf(NMe₂)₃* + NMe₂*", "doubts": ["Some of these results are doubtful; see the notes after them."], "r²SCAN+rVV10": {"reaction_energy_eV": -4.24}, "notes_on_the_results": {"doubts": ["At 250 °C its product mostly falls back.", "One of its bonds parts where no saddle was located, so its saddle is that of another stage."]}}]}, "HfO₂": {"cell": "1.19 nm², 105 atoms before the gas, 1×1 k-points and 540 eV", "doubts": ["Some of these results are doubtful; see the notes after them."], "whole_molecule": {"held_by": "1 bond between its Hf and the face's O, 1 bond between its N and the face's Hf and 1 hydrogen bond between its N and the face's H", "shortest_distances_Å": {"its Hf to the face's O": 2.13, "its N to the face's Hf": 2.33, "its N to the face's H": 1.88}, "its_most_stretched_bond": "Hf–N, by 11%", "bader_charge_of_the_bound_molecule_e": 0.07, "binding_energy_eV": {"r²SCAN+rVV10": -2.19, "rev-vdW-DF2": -1.83, "optB88-vdW": -2.14, "HSE06-D3(BJ)": -2.18, "ωB97M-V": -2.24, "spread": "0.41 eV (19%)"}, "vibrations": "calculated", "desorption": {"log10_rate_constant_per_second": {"r²SCAN+rVV10": [-2.5, 2.2, 5.5], "rev-vdW-DF2": [1.7, 5.7, 8.3], "optB88-vdW": [-1.9, 2.7, 5.9], "HSE06-D3(BJ)": [-2.4, 5.5], "ωB97M-V": [-3.2, 1.7, 5.0]}}}, "fastest_reaction_by_r²SCAN+rVV10_at_250_C": {"equation": "O–H* + Hf(NMe₂)₄ → O–Hf(NMe₂)₃* + HNMe₂", "doubts": ["Some of these results are doubtful; see the notes after them."], "sort": "exchange of its NMe₂ with the face's O–H", "lengths_at_its_top_Å": {"O–H, parting": 1.1, "H–N, forming": 1.5, "Hf–O, forming": 2.56}, "barrier_eV": {"r²SCAN+rVV10": 0.13, "rev-vdW-DF2": 0.16, "optB88-vdW": 0.12, "HSE06-D3(BJ)": 0.13, "ωB97M-V": 0.11, "spread": "0.05 eV (38%)"}, "desorption_barrier_of_the_by_product_eV": {"r²SCAN+rVV10": 1.08, "rev-vdW-DF2": 0.94, "optB88-vdW": 1.08, "HSE06-D3(BJ)": 0.92, "ωB97M-V": 1.17, "spread": "0.25 eV (23%)"}, "vibrations": "calculated and estimated", "notes_on_the_results": {"doubts": ["Another proposed path, which might be lower, came to nothing in DFT."]}}, "log10_rate_of_the_fastest_reaction_per_site_per_second": {"r²SCAN+rVV10": [4.1, 4.1, 4.0], "rev-vdW-DF2": [4.1, 4.1, 3.9], "optB88-vdW": [4.1, 4.1, 4.0], "HSE06-D3(BJ)": [4.1, 4.1, 4.0], "ωB97M-V": [4.1, 4.1, 4.0], "spread": [0.0, 0.0, 0.1]}, "other_reactions": [{"equation": "Hf(NMe₂)₄ → HfC₈H₂₄N₄(H)*, with what it took from the face in brackets", "no_result": "DFT followed it, but its top, its product or its rate was unsound, so its values are left out. As calculated it wasn't clearly faster than those that are given, though it might be."}, {"equation": "Hf(NMe₂)₄ → Hf(NMe₂)₃* + NMe₂*", "no_result": "DFT followed it, but its top, its product or its rate was unsound, so its values are left out. As calculated it wasn't clearly faster than those that are given, though it might be."}], "notes_on_the_results": {"doubts": ["The face has rearranged under the bound molecule, in that 1 of its Hf–O bonds parted. The binding includes that, and no barrier to it was searched for."]}}}, "inhibitor_on_the_clean_surfaces": {"W(110)": {"cell": "1.13 nm², 64 atoms before the gas, 3×3 k-points and 540 eV", "whole_molecule": {"held_by": "2 bonds between its O and the face's W and 4 bonds between its C and the face's W", "shortest_distances_Å": {"its O to the face's W": 2.07, "its C to the face's W": 2.24}, "its_most_stretched_bond": "C–O, by 20%", "bader_charge_of_the_bound_molecule_e": -1.05, "binding_energy_eV": {"r²SCAN+rVV10": -2.76, "rev-vdW-DF2": -2.35, "optB88-vdW": -2.26, "spread": "0.50 eV (18%)"}, "vibrations": "calculated", "desorption": {"log10_prefactor_per_second_at_250_C": 18.8, "log10_rate_constant_per_second": {"r²SCAN+rVV10": [-13.9, -7.7, -3.4], "rev-vdW-DF2": [-9.1, -3.8, -0.2], "optB88-vdW": [-8.0, -2.9, 0.6], "spread": [5.9, 4.8, 4.0]}}}, "fastest_reaction_by_r²SCAN+rVV10_at_250_C": {"equation": "butanal → C₄H₇O* + H*, by C–H scission", "doubts": ["Some of these results are doubtful; see the notes after them."], "sort": "scission of one of its C–H bonds", "lengths_at_its_top_Å": {"C–H, parting": 1.56}, "bader_charge_of_the_gas's_atoms_at_its_end_e": -1.64, "barrier_eV": {"r²SCAN+rVV10": 0.34, "rev-vdW-DF2": 0.33, "optB88-vdW": 0.36, "spread": "0.03 eV (9%)"}, "top_eV": {"r²SCAN+rVV10": -2.42, "rev-vdW-DF2": -2.02, "optB88-vdW": -1.9, "spread": "0.52 eV (21%)"}, "reaction_energy_eV": {"r²SCAN+rVV10": -3.08, "rev-vdW-DF2": -2.65, "optB88-vdW": -2.55, "spread": "0.53 eV (17%)"}, "vibrations": "calculated", "log10_prefactor_per_second_at_250_C": 13.2, "notes_on_the_results": {"doubts": ["By r²SCAN+rVV10 at 250 °C its H could return within a second, so its rate holds only if that H is carried off.", "Its reaction energy is that of a lower form of the product, to which no way was calculated."]}}, "log10_rate_of_the_fastest_reaction_per_site_per_second": {"r²SCAN+rVV10": [5.5, 5.4, 5.4], "rev-vdW-DF2": [5.5, 5.4, 5.4], "optB88-vdW": [5.5, 5.4, 5.4], "spread": [0.0, 0.0, 0.0]}}, "HfO₂": {"cell": "1.19 nm², 105 atoms before the gas, 1×1 k-points and 540 eV", "whole_molecule": {"held_by": "1 bond between its O and the face's Hf", "shortest_distances_Å": {"its O to the face's Hf": 2.38}, "bader_charge_of_the_bound_molecule_e": 0.0, "binding_energy_eV": {"r²SCAN+rVV10": -1.22, "rev-vdW-DF2": -1.01, "optB88-vdW": -1.24, "HSE06-D3(BJ)": -1.23, "ωB97M-V": -1.28, "spread": "0.27 eV (22%)"}, "vibrations": "calculated", "desorption": {"log10_prefactor_per_second_at_250_C": 17.8, "log10_rate_constant_per_second": {"r²SCAN+rVV10": [4.5, 7.1, 8.8], "rev-vdW-DF2": [7.0, 9.1, 10.5], "optB88-vdW": [4.4, 7.0, 8.7], "HSE06-D3(BJ)": [4.5, 7.0, 8.7], "ωB97M-V": [3.9, 6.5, 8.3], "spread": [3.1, 2.6, 2.2]}}}, "fastest_reaction_by_r²SCAN+rVV10_at_250_C": {"equation": "butanal → C₄H₇O* + H*, as an enolate", "doubts": ["Some of these results are doubtful; see the notes after them."], "sort": "loss of a proton from the carbon next to its C=O", "lengths_at_its_top_Å": {"C–H, parting": 1.37, "H–O, forming": 1.28, "O–Hf, forming": 2.19}, "bader_charge_of_the_gas's_atoms_at_its_end_e": -0.1, "barrier_eV": {"r²SCAN+rVV10": 0.86, "rev-vdW-DF2": 0.85, "optB88-vdW": 0.95, "HSE06-D3(BJ)": 0.96, "ωB97M-V": 1.2, "spread": "0.35 eV (41%)"}, "top_eV": {"r²SCAN+rVV10": -0.36, "rev-vdW-DF2": -0.16, "optB88-vdW": -0.28, "HSE06-D3(BJ)": -0.27, "ωB97M-V": -0.08, "spread": "0.28 eV (78%)"}, "reaction_energy_eV": {"r²SCAN+rVV10": -0.99, "rev-vdW-DF2": -0.76, "optB88-vdW": -0.91, "HSE06-D3(BJ)": -1.02, "ωB97M-V": -0.86, "spread": "0.26 eV (26%)"}, "vibrations": "calculated", "log10_prefactor_per_second_at_250_C": 12.6, "notes_on_the_results": {"doubts": ["By r²SCAN+rVV10 at 250 °C its product mostly falls back, so its rate rests on the assumed further step, and would be higher if that is quicker.", "Its reaction energy is that of a lower form of the product, to which no way was calculated."]}}, "log10_rate_of_the_fastest_reaction_per_site_per_second": {"r²SCAN+rVV10": [-5.0], "rev-vdW-DF2": [-4.0, -5.7, -6.8], "optB88-vdW": [-3.4, -4.3, -5.6], "HSE06-D3(BJ)": [-2.0, -3.2, -4.7], "ωB97M-V": [-4.2, -4.6, -5.8]}, "other_reactions": [{"equation": "butanal → butanal*, bound by its C and its O", "r²SCAN+rVV10": {"top_eV": -0.85, "reaction_energy_eV": -0.92}, "notes_on_the_results": {"doubts": ["At 250 °C its product mostly falls back."]}}, {"equation": "O–H* + butanal → O–(butanal·H)*", "r²SCAN+rVV10": {"reaction_energy_eV": -0.75}, "notes_on_the_results": {"doubts": ["At 250 °C its product mostly falls back.", "A neighbouring proton served, and at the path's end its group hasn't got the reacting group's own in return."]}}]}}, "inhibitor_layers": {"W(110)": {"form": "a layer of C₄H₇O from butanal, held by O–W and C–W bonds (butanal → C₄H₇O* + ½ H₂)", "height_Å": 5.2, "bonds_to_the_face": {"C–W": {"mean_Å": 2.38}, "O–W": {"for_each_molecule": 1.5, "mean_Å": 2.09}}, "share_of_the_face_hidden_from_above": 0.92, "widest_opening_from_above_Å": 1.2, "widest_opening_with_one_missing_Å": 2.7, "energy_of_adding_the_first_eV": {"r²SCAN+rVV10": -2.32, "rev-vdW-DF2": -2.05, "optB88-vdW": -1.98, "spread": "0.34 eV (15%)"}, "loss_by_H₂O": {"equation": "C₄H₇O* + H₂O → butanal + OH*", "doubts": ["Some of these results are doubtful; see the notes after them."], "top_eV": {"r²SCAN+rVV10": 0.64, "rev-vdW-DF2": 0.76, "optB88-vdW": 0.74, "spread": "0.12 eV (19%)"}, "reaction_energy_with_the_by_product_in_the_gas_eV": {"r²SCAN+rVV10": 1.0, "rev-vdW-DF2": 0.95, "optB88-vdW": 0.92, "spread": "0.08 eV (8%)"}, "vibrations": "calculated", "log10_rate_per_molecule_per_second": {"r²SCAN+rVV10": [-6.5, -5.0], "rev-vdW-DF2": [-7.9, -6.1, -4.9], "optB88-vdW": [-7.7, -4.8]}, "notes_on_the_results": {"doubts": ["A stretch of its way has no located saddle, and a higher one may lie there.", "The layer is crowded, in that its weakest molecule gains 0.4 eV less than a lone one in r²SCAN+rVV10. Any one molecule's loss can relieve that, so a fast loss may only thin the layer."]}}}, "HfO₂": {"no_layer": "No layer was built, since by r²SCAN+rVV10 the whole molecule leaves within a second even at 100 °C, and no reaction that was found would leave a lasting product within an hour at 1 kPa and up to 400 °C."}}, "precursor_on_a_full_layer": {"W(110)": {"cell": "1.48 nm², with 156 atoms in the slab and its layer, 2×2 k-points and a cutoff of 540 eV", "whole_molecule": {"held_by": "no bond or hydrogen bond, going by distances", "shortest_distances_Å": {"its H to an inhibitor's O": 2.33}, "height_of_its_Hf_above_the_undisturbed_layer's_highest_heavy_atom_Å": 2.5, "bader_charge_of_the_bound_molecule_e": 0.03, "binding_energy_eV": {"r²SCAN+rVV10": -0.71, "rev-vdW-DF2": -0.57, "optB88-vdW": -0.91, "spread": "0.34 eV (48%)"}, "vibrations": "estimated", "desorption": {"log10_rate_constant_per_second": {"r²SCAN+rVV10": [11.9, "at once", "at once"], "rev-vdW-DF2": ["at once", "at once", "at once"], "optB88-vdW": [9.6, 11.4, 12.7]}}}, "fastest_reaction_by_r²SCAN+rVV10_at_250_C": {"equation": "Hf(NMe₂)₄ → C₈H₂₃HfN₄* + H*, by C–H scission", "doubts": ["Some of these results are doubtful; see the notes after them."], "sort": "scission of one of its C–H bonds", "lengths_at_its_top_Å": {"C–H, parting": 1.7}, "barrier_eV": {"r²SCAN+rVV10": 1.41, "rev-vdW-DF2": 1.43, "optB88-vdW": 1.46, "spread": "0.05 eV (4%)"}, "top_eV": {"r²SCAN+rVV10": 0.7, "rev-vdW-DF2": 0.86, "optB88-vdW": 0.55, "spread": "0.31 eV (44%)"}, "reaction_energy_eV": {"r²SCAN+rVV10": -0.09, "rev-vdW-DF2": 0.08, "optB88-vdW": -0.21, "spread": "0.29 eV"}, "vibrations": "estimated", "log10_prefactor_per_second_at_250_C": 10.6, "notes_on_the_results": {"doubts": ["By r²SCAN+rVV10 at 250 °C its H could return within a second, so its rate holds only if that H is carried off.", "Its saddle wasn't followed down to the reactants and the products.", "Its product has a HfC₈H₂₃N₄ with no bond to the face or the layer. Whether that would stay wasn't calculated."]}}, "log10_rate_of_the_fastest_reaction_per_site_per_second": {"r²SCAN+rVV10": [-11.7, -10.4, -9.5], "rev-vdW-DF2": [-13.6, -11.9, -10.8], "optB88-vdW": [-10.0, -9.0, -8.3], "spread": [3.6, 2.9, 2.5]}, "other_reactions": [{"equation": "Hf(NMe₂)₄ → Hf(NMe₂)₃* + NMe₂*", "doubts": ["Its way in between the inhibitors wasn't followed all the way from the gas, and may have a higher point.", "Some of these results are doubtful; see the notes after them."], "r²SCAN+rVV10": {"top_eV": 2.38, "reaction_energy_eV": 0.44}, "notes_on_the_results": {"doubts": ["The search moved inhibitors by up to 3.6 Å across the face, and the energies include that. No barrier to those moves was calculated, so the layer may block more than this shows."]}}]}}, "precursor_on_a_layer_with_one_molecule_missing": {"W(110)": {"cell": "1.48 nm², with 144 atoms in the slab and its layer, 2×2 k-points and a cutoff of 540 eV", "whole_molecule": {"held_by": "no bond or hydrogen bond, going by distances", "shortest_distances_Å": {"its H to the face's W": 2.32}, "height_of_its_Hf_above_the_undisturbed_layer's_highest_heavy_atom_Å": 1.0, "bader_charge_of_the_bound_molecule_e": 0.08, "binding_energy_eV": {"r²SCAN+rVV10": -1.18, "rev-vdW-DF2": -0.93, "optB88-vdW": -1.3, "spread": "0.37 eV (31%)"}, "vibrations": "estimated", "desorption": {"log10_prefactor_per_second_at_250_C": 19.1, "log10_rate_constant_per_second": {"r²SCAN+rVV10": [6.4, 8.8, 10.5], "rev-vdW-DF2": [9.3, 11.2, 12.4], "optB88-vdW": [5.0, 7.7, 9.5], "spread": [4.3, 2.9]}}}, "fastest_reaction_by_r²SCAN+rVV10_at_250_C": {"equation": "Hf(NMe₂)₄ → C₈H₂₃HfN₄* + H*, by C–H scission", "doubts": ["Some of these results are doubtful; see the notes after them."], "sort": "scission of one of its C–H bonds", "lengths_at_its_top_Å": {"C–H, parting": 1.58}, "barrier_eV": {"r²SCAN+rVV10": 0.73, "rev-vdW-DF2": 0.74, "optB88-vdW": 0.92, "spread": "0.19 eV (26%)"}, "top_eV": {"r²SCAN+rVV10": -0.45, "rev-vdW-DF2": -0.2, "optB88-vdW": -0.38, "spread": "0.25 eV (56%)"}, "vibrations": "estimated", "log10_prefactor_per_second_at_250_C": 11.3, "notes_on_the_results": {"doubts": ["By r²SCAN+rVV10 at 250 °C its H could return within a second, so its rate holds only if that H is carried off."]}}, "log10_rate_of_the_fastest_reaction_per_site_per_second": {"r²SCAN+rVV10": [2.7, 1.4, 0.6], "rev-vdW-DF2": [-0.3, -1.1, -1.5], "optB88-vdW": [1.8, 0.7, 0.0], "spread": [3.0, 2.5, 2.1]}, "other_reactions": [{"equation": "Hf(NMe₂)₄ → Hf(NMe₂)₃* + NMe₂*", "r²SCAN+rVV10": {"top_eV": -0.85}, "notes_on_the_results": {"doubts": ["At 250 °C its product mostly falls back."]}}, {"equation": "[C₄H₇O]* + Hf(NMe₂)₄ → NMe₂* + [C₄H₇O]Hf(NMe₂)₃*, where the inhibitor's group is in square brackets"}]}}, "comparison": {"about": "These are calculated steps on ideal slabs, and no forecast of whether or where a film grows, even where the methods agree. A rule that we built on such steps called 22 of 50 published cases of selective deposition rightly (44%), where always saying “no selectivity” gets 25. What follows comes from the same states as the rates above. The precursor's uptake is how often an empty site gains it for at least a second. Where the bound molecule stays that long, every collision is assumed to count, less any that a calculated saddle before that state turns back. Otherwise it's the collisions times the chance of its likeliest reaction that leaves its central atom there. It has a range where a product can fall back or carry that atom off, or where the whole molecule, if it ignored its neighbours, would fill most sites but leaves within a second, as the further step that uses that state up takes a second or no time. Where r²SCAN+rVV10 has a by-product leave within that second, its calculated exit is the further step, and gives no range. By our own criterion the inhibitor stays where a lone molecule takes the layer's form within 100 s at 100 Pa, and then can't return to the gas within a second. A form that loses an H to a metal, or an acidic one to a bare metallic nitride's N or a metal's adsorbed O (whose hop to the metal is assumed), stays instead unless it's over 0.2 eV uphill in free energy, with that H adsorbed or gone as H₂ at 0.1 Pa, and always where we lack the H's energy. The layer is then taken to be complete, unless heat removes one of its molecules, or takes one over the top of a scission on a metal (other than a β hydrogen's), within a second, which may only thin it, and the precursor then has no rate. Nor has it where a form that wouldn't last crosses such a top, or loses one of two fragments other than H, sooner than it returns to the gas. Otherwise, where no form stays the surface is taken to be clean, though a few molecules may still break there, and where only another form does, whose layer wasn't calculated, the precursor has no rate. A layer is full by our own cut-off on what a further molecule gains, and a missing molecule's site is as it was before the inhibitor came. Further bonds, cross-links and reactions of a molecule's leftover ligands are left out, and only a few sorts of loss were searched. A form that has given off a by-product is assumed not to return, though on a hydroxylated oxide it might, by taking a neighbouring OH's proton.", "the_inhibitor's_fate": {"W(110)": {"note": "These leave out its decomposition, which has no calculated rate.", "r²SCAN+rVV10": ["stays unless it decomposes", "stays unless it decomposes", "stays unless it decomposes"], "rev-vdW-DF2": ["stays unless it decomposes", "stays unless it decomposes", "stays unless it decomposes"], "optB88-vdW": ["stays unless it decomposes", "stays unless it decomposes", "stays unless it decomposes"]}, "HfO₂": {"r²SCAN+rVV10": ["doesn't stay", "doesn't stay", "doesn't stay"], "rev-vdW-DF2": ["doesn't stay", "doesn't stay", "doesn't stay"], "optB88-vdW": ["doesn't stay", "doesn't stay", "doesn't stay"], "HSE06-D3(BJ)": ["doesn't stay", "doesn't stay", "doesn't stay"], "ωB97M-V": ["doesn't stay", "doesn't stay", "doesn't stay"]}}, "log10_of_the_precursor's_uptake_on_W(110)_over_that_on_HfO₂": {"without the inhibitor": {"r²SCAN+rVV10": [0.0, 0.0, 0.0], "rev-vdW-DF2": [0.0, 0.0, 0.2], "optB88-vdW": [0.0, 0.0, 0.0], "spread": [0.0, 0.0, 0.2]}}, "at_250_C": {"the inhibitor": "By r²SCAN+rVV10, on W(110) the inhibitor stays unless it decomposes, and on HfO₂ it doesn't stay. On W(110) no rate is given for the layer's loss by heat. On HfO₂ the inhibitor might stay by a reaction that was only partly calculated.", "without the inhibitor": "By r²SCAN+rVV10, on W(110) the precursor binds by 4.0 eV and stays, and is assumed to be taken up at every collision, which is an upper limit, as any barrier on its way in is left out. On HfO₂ the precursor is taken up by reacting (O–H* + Hf(NMe₂)₄ → O–Hf(NMe₂)₃* + HNMe₂), at about 10^4 s⁻¹. Its calculated uptake is within tenfold on the two by all 3 methods. It's over 1 s⁻¹ on both by all 3 methods."}}}